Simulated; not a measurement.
{"formula": "Rb2Mg5As4", "space_group": "Cmcm", "property": "point defect", "of": {"defect": "O on As's site", "site": ["As", "8f", 0, 0.2726, 0.0964]}, "method": {"name": "r²SCAN+rVV10 supercell at one k-point, searched from several starting structures in PBEsol, corrected for its size, and set against HSE06's band edges", "program": "VASP 6.6.1, with our DFT code for the band edges and the permittivity, and pydefect 0.10.1 for the correction"}, "notes": ["Charges from +1 to −1 were calculated, in a supercell of 66 atoms whose images lie 12.2 Å apart. There, at one mean-value k-point, away from Γ, VASP relaxed twelve defect structures with PBEsol, and then, with r²SCAN+rVV10, the best at each charge that the defect held. A relaxation stops, often at its first step in the second functional, once it is predicted to gain under 4 meV more in the first or 8 meV in the second, and that gain is counted. One that runs out of steps may have up to 50 meV left. The size correction (after Kumagai and Oba) uses a static permittivity of 11.1 to 12.8 by axis. Of two sites it is on the one that is lowest at a charge of +1, by 0.26 eV in PBEsol. Its other charges were started only there, and on another site its levels may differ.", "O₂ is taken as no richer than at 1000 K and 1 bar, and all else is at 0 K.", "The remaining notes are on the crystal's structure and ground state.", "The gap in r²SCAN+rVV10 is typically 20 to 30% too narrow, by our tests."], "caution": "Some of these results are doubtful; see the notes after them.", "values": {"host_band_gap_eV": 2.1, "stable_charges": [1, 0, -1], "transition_levels": [{"charges": "+1/0", "above_valence_band_eV": 1.46, "below_conduction_band_eV": 0.64}, {"charges": "0/-1", "above_valence_band_eV": 2.02, "below_conduction_band_eV": 0.08}], "formation_energy_with_fermi_level_at_valence_band_top_eV": {"+1": 1.26, "0": 2.72, "-1": 4.75}, "formation_energy_with_fermi_level_in_mid_gap_eV": 2.31, "growth_for_these_energies": {"favours_the_defect": "most", "chemical_potentials_from_elements_at_0_K_eV": {"O": -6.05, "As": -2.05}, "in_equilibrium_with": ["elemental Mg", "solid RbMgAs (structure by analogy)", "solid MgO from the Materials Project"]}, "unpaired_electrons": {"+1": 0, "0": 1, "-1": 0}, "capture_of_a_carrier": {"charge_before": 0, "captures": "hole", "zero_phonon_line_eV": 1.46, "relaxation_energy_eV": 0.43, "mean_phonon_energy_meV": 34, "huang_rhys_factor": 12.6, "classical_barrier_to_nonradiative_capture_eV": 0.62, "emission_peak_if_radiative_eV": 1.03, "emission_width_at_300_K_eV": 0.37}}, "structure": {"cell": {"a": 12.218, "b": 7.332, "c": 12.309}, "sites": [["Rb", "8e", 0.2123, 0, 0], ["Mg", "4c", 0, 0.0061, 0.25], ["Mg", "8f", 0, 0.3588, 0.6093], ["Mg", "8g", 0.1441, 0.3741, 0.25], ["As", "8f", 0, 0.2726, 0.0964], ["As", "8g", 0.1567, 0.7452, 0.25]], "relaxed_in": "r²SCAN+rVV10", "starting_structure": "a guess, made by putting other elements into another crystal's structure, and relaxing or resizing it with learned potentials"}, "ground_state": {"method": "r²SCAN+rVV10", "program": "our DFT code", "energy_above_hull_meV_per_atom": 0, "magnetic_order": "none"}, "notes_on_the_results": {"notes": ["Aligned by the mean electrostatic potential, HSE06's valence-band top lies 0.23 eV below r²SCAN+rVV10's, and its conduction-band bottom 0.08 eV below r²SCAN+rVV10's, whose gap is 1.95 eV with the supercell's settings. Unless it is said below, a deep level stays put while those edges move, so its depth changes by that edge's shift.", "At a charge of +1, it has 4 Mg at 2.04 to 2.18 Å, where As had 5 Mg at 2.61 to 2.72 Å and 2 Rb at 3.48 Å (of which 2 Rb are now 4.13 Å away and 1 Mg is now 3.72 Å away), and lies 0.8 Å off the site. At a charge of 0, with one unpaired electron and 52% of the atoms' spin on one Mg, one O, one As and two Rb, it has 4 Mg at 2.00 to 2.14 Å, where As had 5 Mg at 2.61 to 2.72 Å and 2 Rb at 3.48 Å (of which 2 Rb are now 4.17 Å away and 1 Mg is now 3.61 Å away), and lies 0.9 Å off the site. At a charge of −1, it has 4 Mg at 1.96 to 2.09 Å, where As had 5 Mg at 2.61 to 2.72 Å and 2 Rb at 3.48 Å (of which 2 Rb are now 4.24 Å away and 1 Mg is now 3.56 Å away), and lies 1.0 Å off the site.", "At a charge of 0 the defect can capture a hole from the valence-band top, which frees 1.46 eV. The atoms then move, by 2.3 amu^½ Å in mass-weighted distance, and give 0.43 eV to phonons, so the emission peaks at 1.03 eV. Of that relaxation, 0.10 eV is the correction for the cell's size, mostly for the ions' polarisation beyond it. The motion and its forces are only those within the cell. By the forces that set off that motion, the phonons' mean energy is 34 meV, and so the Huang–Rhys factor is 13. That makes the band 0.28 eV wide at half its height in the cold, and 0.37 eV at 300 K. The two states' parabolas cross 0.62 eV up, which is the classical barrier to capture without light. Any error in HSE06's gap passes into these energies. Stiff modes rule the phonons' mean energy, so the Huang–Rhys factor is a lower bound. In our tests in GaN, this method's emission peaks were 0.15 to 0.9 eV too low.", "The level (0/−1) lies so near the conduction-band bottom that the charge −1 may not be stable. Only the nearest neighbours are listed, so longer bonds may be left out."], "on_the_method": {"known_error": "Twenty donors' levels were 0.15 eV from measured ones on average, but the seven deeper than 0.1 eV were 0.4 off and the worst 1.4; formation energies were 0.5 eV off for Schottky and Frenkel pairs, nearly all in halides, and a like calculation of neutral oxygen vacancies was 0.8 eV off."}}, "run_times": {"this_property": ["Our DFT code, r²SCAN single point (22 atoms, 16 k-points): 16 s on 4 vCPUs (Intel Xeon).", "Our DFT code, r²SCAN single point (22 atoms, 81 k-points): 9 s on 16 vCPUs (AMD EPYC).", "Our DFT code, r²SCAN single point with band energies, 2 runs (22 atoms, 16 k-points): 6 s (bands at 17 k-points) and 18 s (bands at 43 k-points) on 16 vCPUs.", "Our DFT code, r²SCAN single point with band energies, 2 runs (22 atoms): 28 s (16 k-points, bands at 8 k-points) and 37 s (32 k-points, bands at 4 k-points) on 4 vCPUs (Intel Xeon).", "Our DFT code, HSE06 single point with band energies (22 atoms, 24 k-points, bands at 1 k-point): 1.9 min on 32 vCPUs (Intel Xeon).", "Our DFT code, r²SCAN DFPT Γ-point phonons, permittivity and Born charges with their ground state (22 atoms, 32 k-points, further k-points of its own for the field's response): 2.5 min on 16 vCPUs (AMD EPYC).", "pydefect, finite-size charge corrections, 13 runs: 2 to 3 s each on 4 vCPUs (AMD EPYC), summing to 31 s.", "Its runs, timed or not, include those on the perfect crystal, and any on an element, but not those behind its hull of competing phases."]}}